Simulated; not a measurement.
{"formula": "CrPdPt3", "space_group": "C2/m", "property": "electric field gradients and quadrupole couplings", "method": {"name": "r²SCAN", "program": "our DFT code", "known_error": "These runs use our DFT code's usual PAW data, as the ground state did."}, "notes": ["The gradients are for atoms at rest. Vzz is the tensor's principal value of largest size. A coupling is the size of eQVzz/h, for the isotope's tabulated quadrupole moment Q (Stone, IAEA, INDC(NDS)-0833, 2021). A site's number counts its element's sites in the structure's order.", "Spin–orbit coupling is left out, which can move the gradients at and beside Pt. In our tests it moved some heavy elements' by next to nothing, and Bi's in Bi₂Se₃ by over half.", "The gradients are those of the magnetic state, whose order, uneven filling of the orbitals or slight distortion can give a site a gradient or an asymmetry that the structure's symmetry forbids. Where it makes a site's atoms differ, the largest is given. An NQR line leaves out the hyperfine field of that order, which would split it.", "The remaining notes are on the crystal's structure and ground state.", "r²SCAN puts the magnetic metals Cr, Fe and Co too low in energy beside many of their compounds, so one that has been made can seem unstable, most of all where that element is among its competing phases.", "A non-collinear magnetic order, of which none was calculated, may be lower.", "r²SCAN can give a metal moments that are too large, or that the real one lacks, and can choose the wrong order."], "caution": "Some of these results are doubtful; see the notes after them.", "values": {"sites": {"Cr": {"Vzz_1e21_V_per_m2": -1.14, "asymmetry": 0.68, "isotope": "53Cr", "quadrupole_coupling_size_MHz": 4.13, "highest_NQR_line_MHz": 2.22}, "Pd": {"Vzz_1e21_V_per_m2": 1.89, "asymmetry": 0.29, "isotope": "105Pd", "quadrupole_coupling_size_MHz": 30.1, "highest_NQR_line_MHz": 8.89}, "Pt1": {"Vzz_1e21_V_per_m2": 4.99, "asymmetry": 0.49, "Vzz_axis": "at 50° to its shortest bond (to Cr)"}, "Pt2": {"Vzz_1e21_V_per_m2": 2.19, "asymmetry": 0.35, "Vzz_axis": "at 47° to its shortest bond (to Pt)"}, "Pt3": {"Vzz_1e21_V_per_m2": -2.65, "asymmetry": 0.91, "Vzz_axis": "towards a neighbouring Pt"}}}, "structure": {"cell": {"a": 8.777, "b": 3.89, "c": 8.692, "beta": 89.68}, "sites": [["Cr", "4i", 0.1539, 0, 0.0507], ["Pd", "4i", 0.0476, 0, 0.3446], ["Pt", "4i", 0.2573, 0, 0.7611], ["Pt", "4i", 0.3489, 0, 0.4484], ["Pt", "4i", 0.4424, 0, 0.1419]], "relaxed_in": "r²SCAN", "starting_structure": "a calculated one from the Alexandria database"}, "ground_state": {"method": "r²SCAN", "program": "our DFT code", "energy_above_hull_meV_per_atom": 57, "magnetic_order": "antiferromagnetic"}, "notes_on_the_results": {"notes": ["By Löwdin's projections in our DFT code, Pt1's d orbitals hold 8.97 electrons, and dxy + dx²−y² − (dxz + dyz)/2 − dz² is +0.05, with z along the axis of Vzz; Pt2's d orbitals hold 9.00 electrons, and dxy + dx²−y² − (dxz + dyz)/2 − dz² is +0.06, with z along the axis of Vzz; Pt3's d orbitals hold 8.96 electrons, and dxy + dx²−y² − (dxz + dyz)/2 − dz² is +0.07, with z along the axis of Vzz. These counts move charge from anions to cations, so they compare only between sites with like neighbours, and to about 0.03 electron. A positive imbalance makes Vzz more positive, but uneven p orbitals, which aren't counted, often outweigh it.", "The gradient at Pd, Pt1, Pt2 and Pt3 is what is left of large parts that cancel. In our repeats of gradients over 0.3 × 10²¹ V/m² that passed our other checks, our DFT code's and VASP's sizes differed by over a quarter at 3 of 36 sites of Pd.", "At Cr and Pd, a coarser mesh of k-points may change the gradient by up to a quarter, or by 0.04 × 10²¹ V/m² where it is small.", "We haven't compared a gradient at Pt1, Pt2 and Pt3 with measurement, so the known error doesn't cover it.", "Where the asymmetry is near 1, Vzz's sign and axis say little."]}, "run_times": {"this_property": ["Our DFT code, r²SCAN single point with electric field gradients (20 atoms, 648 k-points, spin-polarised): 1.9 min on 16 vCPUs (Intel Xeon).", "Our DFT code, r²SCAN single point with electric field gradients on a coarser k-mesh as a check (20 atoms, 320 k-points, spin-polarised): 2.7 min on 16 vCPUs (Intel Xeon).", "Our DFT code, r²SCAN single point (20 atoms, 320 k-points, spin-polarised): 2.0 min on 16 vCPUs (Intel Xeon).", "Together these used 1.8 vCPU-hours."]}}